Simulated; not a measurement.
{"formula": "MgIr3B", "space_group": "P-62m", "property": "optical response and colour of a metal", "method": {"name": "r²SCAN", "program": "dft", "known_error": "In our tests on 21 metals, its reflectance near 633 nm missed the measured one by 4 percentage points in the median, but by 19 to 28 in copper, TiN and AuAl₂, and in an earlier test by 38 in VN."}, "notes": ["The spectrum is that of independent particles, without local fields or spin–orbit coupling. The free electrons' damping isn't calculated, but taken as 0.1 eV. The transitions between bands are smeared by 0.1 eV, and their lifetimes, which would smooth peaks and dips, are left out.", "A reflectance is a flat surface's at normal incidence, and the colour is that of its mirror reflection in daylight. They and ε are means over polarisations. The film is free-standing and has that mean ε, and the sunlight is AM1.5G. The sphere is far smaller than the wavelength, and a value for a range is a mean over photon energy.", "The lowest plasmon is taken as the first energy at which ε₁ rises through zero with an ε₂ under 2, or under 5 if that zero is sharp. The strongest peak of energy loss can lie far higher. Over 8 eV ε₁ often grazes zero, so the plasmon can be many eV wide, and another zero could have counted. Its energy hasn't been tested against measurement."], "values": {"unscreened_plasma_energy_of_free_electrons_eV": 3.97, "least_unscreened_plasma_energy_over_polarisations_eV": 2.11, "polarisation_of_plasmon_and_onset": "along c", "lowest_plasmon_eV": 16.91, "interband_onset_eV": null, "reflectance_percent": {"450 nm": 58, "550 nm": 58, "633 nm": 54, "650 nm": 54}, "permittivity_at_633_nm": {"ε1": 3.7, "ε2": 24}, "interband_ε2": {"0.5 eV": 63, "0.75 eV": 46, "1 eV": 44, "1.25 eV": 37, "1.5 eV": 29, "2 eV": 25, "3 eV": 16, "5 eV": 7.4}, "colour_CIELAB": {"L*": 80, "a*": -2, "b*": -1, "C*": 2}, "sunlight_absorbed_by_an_opaque_piece_percent": 38, "daylight_through_a_10_nm_film_percent": 17, "width_of_hyperbolic_range_eV": 0.0, "absorption_of_a_small_sphere_in_water_um2_per_um3": {"400 to 700 nm": 12, "700 to 1350 nm": 4.5}, "mean_interband_ε2_from_800_to_2500_nm": 43}, "structure": {"cell": {"a": 9.055, "c": 2.826}, "sites": [["Mg", "3f", 0.3706, 0, 0], ["Ir", "3f", 0.821, 0, 0], ["Ir", "6k", 0.1661, 0.6894, 0.5], ["B", "1b", 0, 0, 0.5], ["B", "2c", "1/3", "2/3", 0]], "relaxed_in": "r²SCAN", "starting_structure": "a calculated one, made by putting other elements into a structure from the Materials Project or the Crystallography Open Database and relaxing it with the learned potential PET-OMat"}, "ground_state": {"method": "r²SCAN", "program": "dft", "energy_above_hull_meV_per_atom": 10, "magnetic_order": "none"}, "notes_on_the_results": {"notes": ["The free electrons' plasma energy is 3.97 eV (2.1 across c and 6.2 along c). The plasmon is given for light polarised along c, where the crystal conducts best. That polarisation's ε₁ first rises through zero at 1.84 eV, but with an ε₂ of 19 that is too damped to count as a plasmon. The lowest zero that is sharp, or has little loss, is the plasmon at 16.91 eV.", "For light polarised along c, the ε₂ of the transitions between bands is already over 1 at 0.3 eV, the lowest energy that is looked at, so no onset is given. A clear window, in which it stays under 1 just above the plasmon, is looked for only where the plasmon lies under 5 eV.", "At 633 nm, depending on the polarisation, it reflects 56% across c and 52% along c, a contrast of 4 points.", "The absorption of a small sphere of it in water has no strong, clear peak between 0.5 and 5 eV, but rises to 60 μm² per μm³ by 5 eV. The sphere's plasmon needs ε₁ near −3.5 and a small ε₂.", "From 4.78 eV to 7.21 eV, ε₁ is negative for one polarisation and positive for another, and that is the widest of several such stretches. But to count as hyperbolic it has to be larger in size than ε₂ in both, and no such range is 0.05 eV wide. Within that stretch it comes nearest at 6.84 eV, where ε is 0.89 + 6.7i across c and −0.71 + 5.5i along c."]}, "run_times": {"this_property": ["r²SCAN single point with independent-particle optics (15 atoms, 375 k-points, 208 bands, k·p interpolation between the k-points): 2.7 min on 4 vCPUs (AMD EPYC)."]}}